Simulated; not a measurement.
{"formula": "LiLuF4", "space_group": "I4_1/a", "property": "the thermal expansion, the Grüneisen parameter, and the volume and bulk modulus when warm", "method": {"name": "quasi-harmonic phonons, starting from the crystal as relaxed in r²SCAN", "program": "The DFT code; the learned potential PET-MAD; the learned potential PET-OMat", "settings": {"functional": "PBEsol", "axes": false}, "run_in": "PBEsol", "by_quantity": ["bulk modulus: PBEsol, Reuss's bound at 300 K, on the crystal relaxed again in that", "Grüneisen parameter: PBEsol, quasi-harmonic to first order, at 300 K, on the crystal relaxed again in that", "heat capacity: PBEsol, quasi-harmonic to first order, at constant pressure, with the electrons' part, if any, at 300 K, on the crystal relaxed again in that", "linear thermal expansion: PBEsol, quasi-harmonic to first order, at 300 K, on the crystal relaxed again in that; a mean over directions", "mean linear thermal expansion: PBEsol, quasi-harmonic to first order, on the crystal relaxed again in that; a mean over directions"], "in_general": "Phonons at a few wavevectors are calculated with the crystal pulled and pushed, after relaxing it in the chosen functional. Grüneisen's relation gives the expansion, at the volume of 0 K. Further anharmonicity and magnetic disorder are left out. For 50 simple crystals at 300 K, PBEsol and r²SCAN were typically 5–10% off measurement, and one time in ten a quarter off (Adachi, 2009; Corruccini and Gniewek, 1961; others). The DFT code gives the forces and stresses. Our own scripts take the compliance and the phonons by finite differences, and sum over the modes. Learned potentials, on structures that they relaxed, usually guide the choice of wavevectors and swelling.", "caveats": ["Learned potentials only chose its wavevectors and screened its stability.", "Here the full approximation takes each frequency as a straight line in the strain. In our test on seven cubic crystals, a fifth to a third of its rise over the first-order value came from that simplification.", "This first-order formula was chosen here over the full quasi-harmonic one because it matched measured expansions better, and this crystal may have been among those compared."]}, "values": {"mean_linear_thermal_expansion_at_300_K_by_PBEsol_in_10⁻⁶/K": 13.6, "mean_linear_thermal_expansion_from_300_to_1000_K_by_PBEsol_in_10⁻⁶/K": 16.0, "mean_Grüneisen_parameter_at_300_K_by_PBEsol": 1.13, "thermal_pressure_coefficient_at_300_K_by_PBEsol_in_MPa/K": 3.43, "Reuss_bulk_modulus_at_300_K_by_PBEsol_in_GPa": "81.6 (and 87.9 at 0 K without vibrations)", "heat_capacity_at_constant_pressure_at_300_K_by_PBEsol_in_J/(K·mol_of_atoms)": 21.5, "volume_at_300_K_with_vibrations_by_PBEsol_in_Å³_per_atom": "11.66 (and 11.44 without them)", "mean_linear_thermal_expansion_at_300_K_in_the_full_quasi-harmonic_approximation_by_PBEsol_in_10⁻⁶/K": 14.5, "share_of_the_positive_part_of_the_expansion_at_300_K_that_modes_with_a_negative_Grüneisen_parameter_cancel_by_PBEsol_in_%": 2}, "structure": {"origin_choice": 2, "cell": {"a": 5.11, "c": 10.509}, "sites": [["Li", "4a", 0, 0.25, 0.125], ["Lu", "4b", 0, 0.25, 0.625], ["F", "16f", 0.1664, 0.033, 0.7943]], "relaxed_in": "r²SCAN", "starting_structure": "a guess, made by putting other elements into another crystal's structure, and relaxing or resizing it with learned potentials"}, "notes_on_the_results": {"notes": ["Thermal expansion, quasi-harmonic to first order, in the DFT code with PBEsol, after relaxing the crystal again in that method, to 11.44 Å³ per atom. The phonons are frozen waves at one special wavevector, in a supercell of 24 atoms, with the crystal pulled and pushed by up to 0.8%. The wavevectors were chosen by the learned potentials PET-MAD and PET-OMat, which give 13.8 and 15.0 × 10⁻⁶/K for the mean coefficient, on structures that the potentials relaxed and DFT didn't. In our tests such a set typically missed a denser one's mean coefficient by 1%, and one time in ten by 4%.", "At 300 K the mean linear coefficient is 13.6 × 10⁻⁶/K. The mean coefficient is 3.8 at 100 K, 10.6 at 200 K, 15.0 at 400 K, 15.7 at 500 K, 16.4 at 700 K and 16.8 at 1000 K, and averages 16.0 from 300 to 1000 K. By 1300 K its mean length has changed by over 1.7%, beyond which this first-order theory isn't trusted. At face value, and if the crystal stays solid, it gives 16.9 at 1300 K. The modes and the stiffness are kept as at 0 K, so a real crystal's coefficient usually rises further when hot.", "At 300 K the coefficient is the mean Grüneisen parameter, 1.13, times the heat capacity, 3.03 J/(K cm³), over three times the bulk modulus, 83.7 GPa by Reuss's bound, all at the volume that zero-point motion gives at 0 K. The first two multiply to the thermal pressure coefficient, by which the pressure rises at fixed volume: 3.43 MPa/K. The full quasi-harmonic approximation, which lets the crystal soften as it swells, gives 14.5 × 10⁻⁶/K, and in insulators tends to overshoot. Here the full approximation takes each frequency as a straight line in the strain. In our test on seven cubic crystals, a fifth to a third of its rise over the first-order value came from that simplification.", "The lowest third of the modes, at 134 cm⁻¹ on average and with 55% of their kinetic energy on F, have a Grüneisen parameter of 0.40, and add 1.8 × 10⁻⁶/K to the mean coefficient. For the middle third (287 cm⁻¹, 82% on F) those are 1.42 and 5.8, and for the highest (413 cm⁻¹, 64% on F) 1.75 and 6.1. In our test, a finer set of wavevectors typically moved such a parameter by under 0.1, but by up to 0.4, and a frequency by up to 6%. Modes with a negative Grüneisen parameter cancel 2% of what the rest adds.", "Zero-point motion changes the static crystal's volume by +1.25%, and warming to 300 K by a further +0.63%, which makes 11.66 Å³ per atom. That takes the bulk modulus from the static crystal's 87.9 GPa to 81.6. The heat capacity at 300 K is 21.2 J/(K·mol of atoms) at constant volume, and 21.5 at constant pressure.", "The calculated modes' frequencies follow, in cm⁻¹ at the volume of 0 K, with each one's Grüneisen parameter under an even pressure in brackets. At q = (1/2, 1/2, 0): 2 × 70 (−0.34), 2 × 94 (0.27), 2 × 122 (0.34), 2 × 152 (0.58), 2 × 160 (0.46), 2 × 206 (1.12), 2 × 217 (0.66), 2 × 263 (1.13), 2 × 287 (1.78), 2 × 297 (1.90), 2 × 313 (1.53), 2 × 345 (1.63), 2 × 360 (1.13), 2 × 371 (2.17), 2 × 392 (1.44), 2 × 412 (1.61), 2 × 455 (2.40), 2 × 487 (1.87). Here q is in the reciprocal axes of the conventional cell.", "In DFT the crystal is stable at the wavevectors that were calculated, near the volume that zero-point motion gives it, and hasn't been tested elsewhere. It is stable throughout the zone in the learned potentials PET-MAD and PET-OMat, on structures that the potentials relaxed and DFT didn't. Left out are defects, melting and other changes of phase, and any anharmonicity beyond the modes' shift with strain."], "on_the_method": {"caveats": ["The wavevectors were chosen by the learned potentials PET-MAD and PET-OMat, which give 13.8 and 15.0 × 10⁻⁶/K for the mean coefficient, on structures that the potentials relaxed and DFT didn't. In our tests such a set typically missed a denser one's mean coefficient by 1%, and one time in ten by 4%.", "For the middle third (287 cm⁻¹, 82% on F) those are 1.42 and 5.8, and for the highest (413 cm⁻¹, 64% on F) 1.75 and 6.1. In our test, a finer set of wavevectors typically moved such a parameter by under 0.1, but by up to 0.4, and a frequency by up to 6%."]}}, "run_times": {"this_calculation": ["PBEsol single point, 34 runs: from 6 s (12 atoms, 75 k-points) to 65 s (24 atoms, 48 k-points) on 4 vCPUs, summing to 16 min.", "PBEsol relaxation (12 atoms, 75 k-points, 5 steps): 13 s on 4 vCPUs (Intel Xeon).", "The learned potential PET-MAD, relaxation, and quasi-harmonic phonons in supercells (12-atom unit cell): 63 s on 4 vCPUs (Intel Xeon).", "The learned potential PET-OMat, relaxation, and quasi-harmonic phonons in supercells (12-atom unit cell): 59 s on 4 vCPUs (Intel Xeon).", "Together these used 72 vCPU-minutes."]}}